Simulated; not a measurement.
{"formula": "RbTl2NbBr8", "space_group": "P2/m", "property": "effective masses", "method": {"name": "r²SCAN+rVV10 without spin–orbit coupling or phonons, as the bare bands' conductivity masses, averaged over each edge's carriers at 300 K", "program": "The DFT code and BoltzTraP2 26.3.1", "known_error": "In our tests against HSE06 with spin–orbit coupling, r²SCAN's mean masses were 8% off for the electrons of 12 semiconductors and 13% off for the holes of nine, which were mostly too light."}, "notes": ["A carrier's mass is the harmonic mean over directions.", "The distance to the next band is the least at one k-point, among the states within 0.1 eV of the edge.", "Spin–orbit coupling on its heavy atoms can change the masses markedly.", "Coordinates of k are in the reciprocal axes of the conventional cell."], "caution": "The crystal's structure or ground state is in some doubt; see the notes after the results.", "structure": {"cell": {"a": 6.199, "b": 9.725, "c": 7.587, "beta": 114.48}, "sites": [["Rb", "1a", 0, 0, 0], ["Tl", "2k", 0, 0.2317, 0.5], ["Nb", "1b", 0, 0.5, 0], ["Br", "2m", 0.3283, 0, 0.7207], ["Br", "2n", 0.2275, 0.5, 0.7937], ["Br", "4o", 0.271, 0.3143, 0.2174]], "relaxed_in": "r²SCAN+rVV10", "starting_structure": "a calculated one from the Alexandria database"}, "values": {"electron_mass_mₑ": 2.1, "electron_masses_by_direction_mₑ": {"at 10° from c": 1.2, "at 10° from the normal to the bc plane": 2.3, "along b": 7.8}, "electron_density_of_states_mass_mₑ": 3.0, "effective_density_of_conduction_states_at_300_K_per_cm3": 1.3e+20, "conduction_bottom_at": "zone-boundary point k = (0.5, 0.5, 0)", "distance_to_the_next_conduction_band_eV": 0.07, "hole_mass_mₑ": 0.88, "hole_masses_by_direction_mₑ": {"along c": 0.48, "along b": 0.82, "normal to the bc plane": 8.7}, "hole_density_of_states_mass_mₑ": 2.1, "effective_density_of_valence_states_at_300_K_per_cm3": 7.6e+19, "valence_top_at": "Γ", "distance_to_the_next_valence_band_eV": 0.52}, "ground_state": {"method": "r²SCAN+rVV10", "program": "dft", "energy_above_hull_meV_per_atom": 68, "magnetic_order": "none"}, "notes_on_the_results": {"notes": ["The remaining notes are on the crystal's structure and ground state.", "The crystal's strongest bonds, judged by their lengths, formed layers before its relaxation, and now form a three-dimensional network.", "At its size, the gap in r²SCAN+rVV10 is typically 20 to 40% too narrow, by our tests, and can be under half the real one."]}, "run_times": {"this_property": ["r²SCAN+rVV10 single point with band energies, 6 runs (12 atoms, 60 k-points): from 9 s (bands at 21 k-points) to 32 s (bands at 274 k-points) on 16 vCPUs (Intel Xeon), summing to 1.9 min.", "BoltzTraP2, band interpolation and Boltzmann transport (12 atoms, 5 bands, 571 irreducible k-points): 16 s on 4 vCPUs (AMD EPYC).", "Together these used 31 vCPU-minutes."]}}